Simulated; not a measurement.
{"step": "CH2CHCCH* → CH2CHCC* + H*", "face": "Ni₂Al₃(10-11)", "about": "Part of a network of reactions for the thermal atomic layer deposition of Ni2Al3 on itself. The slab was cut from the crystal at rev-vdW-DF2's lattice (a = 4.023, c = 4.895 Å), and is 8.5 Å thick, with its lowest 56% of atoms held and Al outermost. In rev-vdW-DF2 it had the lowest surface energy of 27 endings of 9 low-index faces that aren't polar, each in its smallest cell, at chemical potentials midway between those of the film's equilibria with its two neighbouring solids. In rev-vdW-DF2's tests of this slab with Cl, CO and an adatom, a finer k-mesh than the energies' moved an energy of adsorption by up to 0.01 eV (0.9%), a wider cell (where the site was the same) by 0.01 eV (0.9%), and more held layers by 0.04 eV (2.9%), where the percentages are of those energies' mean size.", "method": "Plane-wave PAW DFT in our DFT code. rev-vdW-DF2 made the structures and vibrations, from starts that learned potentials proposed, and r²SCAN+rVV10, optB88-vdW and RPBE are single points on those structures. optB88-vdW is close kin to rev-vdW-DF2, so their agreement shows little, and RPBE has no dispersion, so it binds large fragments too weakly. A star marks what is adsorbed. Each fragment is alone in its cell on a clean face, where a film that grows is crowded and rough. Energies are electronic, with no zero-point energy unless they say so. The slab is Al60Ni30, with its lowest 50 atoms held, in a cell of 1.21 nm² by 25 Å, with a dipole correction. Its k-mesh is 2×2 shifted for structures and 3×3 for energies, which are extrapolated from a Gaussian smearing of 0.2 eV. Each energy had a search for lower electronic states. rev-vdW-DF2's also tested for a magnet, and the other methods have spin only where it found one. Wavenumbers are with the slab held still, so by the reduced mass the stretch of a bond to one of its atoms is too low, by up to about half where that atom is much the lighter. Reactants and products are each at their lowest found, and apart, from runs that aren't among those timed here. Free molecules and solids were relaxed in rev-vdW-DF2 too, in cells and meshes of their own, and each method has one cutoff for them and the slab. Atoms count as bonded within 1.22 times the sum of their covalent radii plus 0.1 Å, and hollows of different stacking aren't told apart.", "search": "The learned potential PET-MAD began 18 scans and 40 guesses with the bonds half made, and refined the lowest, which it also tried at 24 other places. Another learned potential climbed from 32 copies of the lowest tops. DFT tried 3 of the lowest paths, and a lower one may exist. Moves between sites and conformers are taken to be faster than the step. One calculator jumped between all these structures, which is the likely cause of any warning on its trajectory's energy.", "known_errors": ["Against 15 barriers of small molecules on Ru, Rh, Ir and NiAl, derived from measurements (three are those of functionals that match molecular beams, one of them RPBE), the mean absolute error was 0.41 eV (46% of the mean size) in rev-vdW-DF2, 0.50 (55%) in r²SCAN+rVV10, 0.35 (39%) in optB88-vdW and 0.16 (18%) in RPBE. On average rev-vdW-DF2 put the 7 from the gas 0.56 eV (77%) too low, the 5 splittings on the surface 0.29 eV (31%) too low and the 3 recombinations 0.28 eV (22%) too high. In rev-vdW-DF2, 29 differences between them of over 0.2 eV (0.87 on average) were 58% off, and 86% had the right sign. So rev-vdW-DF2 missed our pass mark (0.2 eV and 25%, with differences under 50% off and 85% right in sign). RPBE met it. Trends between faces are barely tested. No measured case had a halogen, a precursor or a large ligand, or was on Mo or a silicide.", "A random 162 steps were searched again on PET-MAD alone, about three times as hard and from another seed. In rev-vdW-DF2 its top was over 0.1 eV lower (about 14% of a typical barrier) in 24, and that much higher in 11. Only 10 of the lower ones were converged saddles that lead to the products, and those were at most 0.5 eV lower.", "As a test of the program alone, VASP made r²SCAN+rVV10 single points on the same structures for 1099 steps of smaller fragments without spin. Its barriers differed from our DFT code's by a mean 0.004 eV (0.6% of their mean size), and by at most 0.03."], "outcome": "The top is a saddle that was converged on DFT's forces, with a negative curvature along its mode. DFT relaxations from its two sides gave the structures before and after it. Those could stop at 0.05 eV/Å, so either may be a shelf and no true minimum.", "top_above_the_reactants_eV": {"rev-vdW-DF2": 1.58, "r²SCAN+rVV10": 1.61, "optB88-vdW": 1.58, "RPBE": 1.63, "range": "0.05 eV, 3% of their mean size (0.03 eV without RPBE)"}, "top_above_the_free_molecule_eV": {"rev-vdW-DF2": -2.05, "r²SCAN+rVV10": -2.32, "optB88-vdW": -2.07, "RPBE": -1.03, "range": "1.29 eV, 69% of their mean size (0.27 eV without RPBE)", "signs": "agree"}, "reaction_energy_eV": {"rev-vdW-DF2": 0.4, "r²SCAN+rVV10": 0.37, "optB88-vdW": 0.36, "RPBE": 0.42, "range": "0.06 eV, 15% of their mean size (0.04 eV without RPBE)", "signs": "agree"}, "rates": {"about": "By transition-state theory, at kT/h over the highest in free energy of the top and the two sides, with no tunnelling, diffusion or count of equivalent paths. Where two fragments meet, a constant is per site, and is to be multiplied by both coverages. The adsorbate's atoms vibrate harmonically on a rigid slab, with imaginary modes and those under 50 cm⁻¹ raised to that, which understates the entropy of what is loosely bound.", "°C": [200, 300, 400], "forward": {"rev-vdW-DF2_zero_point_change_to_the_top_eV": -0.16, "rev-vdW-DF2_prefactor_over_the_top_at_300_°C_per_s": "1.8e+13", "log10_rate_constant_per_s": {"rev-vdW-DF2": [-1.9, 0.8, 2.7], "r²SCAN+rVV10": [-2.2, 0.5, 2.5], "optB88-vdW": [-2.0, 0.8, 2.7], "RPBE": [-2.5, 0.4, 2.3], "range": [0.6, 0.4, 0.4], "range_without_RPBE": [0.3, 0.3, 0.2]}}, "backward": {"rev-vdW-DF2_zero_point_change_to_the_top_eV": -0.04, "rev-vdW-DF2_prefactor_over_the_top_at_300_°C_per_s": "1.1e+13", "log10_rate_constant_per_s": {"rev-vdW-DF2": [1.0, 3.1, 4.6], "r²SCAN+rVV10": [0.3, 2.6, 4.2], "optB88-vdW": [0.5, 2.7, 4.3], "RPBE": [0.6, 2.8, 4.4], "range": [0.7, 0.5, 0.4], "range_without_RPBE": [0.7, 0.5, 0.4]}}, "from_the_gas": {"about": "Of an ideal gas that is trapped at every collision, and then either leaves or takes this step, on 15 sites a nm².", "collisions_per_site_and_s_at_10_Pa": [11000.0, 10000.0, 9400.0], "log10_chance_per_collision": {"rev-vdW-DF2": [0.0, 0.0, 0.0], "r²SCAN+rVV10": [0.0, 0.0, 0.0], "optB88-vdW": [0.0, 0.0, 0.0], "RPBE": [0.0, 0.0, 0.0], "range": [0.0, 0.0, 0.0], "range_without_RPBE": [0.0, 0.0, 0.0]}}}, "in_rev-vdW-DF2": {"apart": {"CH2CHCCH*": "C to 2 Al (×2); C to 1 Al (×2)", "CH2CHCC*": "C to 4 Al; C to 2 Al; C to 1 Al (×2)", "H*": "H to 1 Al"}, "along_the_path": {"before": {"eV_against_the_top_on_the_structures_mesh": -1.5, "parting_C1–H2_Å": 1.11, "bonded": "C to 2 Al (×2); C to 1 Al (×2)"}, "top": {"eV_against_the_top_on_the_structures_mesh": 0.0, "parting_C1–H2_Å": 1.95, "bonded": "C to 4 Al; H to 1 Al; C to 2 Al; C to 1 Al (×2)"}, "after": {"eV_against_the_top_on_the_structures_mesh": -0.97, "parting_C1–H2_Å": 4.45, "bonded": "C to 4 Al; H to 1 Al; C to 2 Al; C to 1 Al (×2)"}}, "at_the_top": {"bonds_to_the_slab_Å": {"C1–Al(s)": [1.97, 2.18, 2.33, 2.39], "H2–Al(s)": [1.67], "C3–Al(s)": [2.09, 2.13], "C4–Al(s)": [2.25], "C6–Al(s)": [2.08]}, "own_bonds_Å": {"C1–C3": 1.38, "C3–C4": 1.4, "C4–H5": 1.1, "C4–C6": 1.5, "C6–H7": 1.1, "C6–H8": 1.1}, "bader_charge_e": -3.36, "bader_charges_e": {"C1": -1.3, "H2": -0.51, "C3": -0.75, "C4": -0.26, "H5": 0.03, "C6": -0.57, "H7": -0.01, "H8": 0.0}, "work_function_eV": {"clean": 3.87, "with_it": 4.03}, "largest_move_of_a_slab_atom_Å": 0.52, "wavenumbers_cm-1": "638i 137 223 265 302 313 392 455 475 514 566 646 726 882 1001 1096 1097 1285 1379 1454 1520 2908 2942 2998", "structure_Å": "C1 0.00 0.00 1.02; H2 -1.67 0.68 1.77; C3 0.28 -1.25 1.54; C4 -0.50 -2.28 2.08; H5 -1.41 -1.96 2.62; C6 -0.11 -3.73 2.18; H7 0.94 -3.85 2.48; H8 -0.73 -4.25 2.93; Al(s) -1.79 0.83 0.11; Al(s) 1.73 -1.33 0.05; Al(s) 0.90 1.44 0.03; Al(s) -1.03 -1.80 -0.05; Al(s) -0.33 -4.60 0.31"}}, "notes": ["No barrier was sought between the gas and its adsorbed state."], "run_times": ["a search for a fragment's poses with the learned potential PET-MAD (98 atoms): 700 s on 16 vCPUs (Intel Xeon).", "a search for a step's saddles with the learned potential PET-MAD (98 atoms): 494 s on 16 vCPUs (AMD EPYC).", "rev-vdW-DF2 search for a saddle and its ends in our DFT code, with the learned potential PET-MAD choosing the steps, 2 runs (98 atoms): 816 to 1,443 s each on 16 vCPUs (Intel Xeon).", "rev-vdW-DF2 relaxation of a slab in our DFT code (90 atoms): 31 s on 16 vCPUs (AMD EPYC).", "rev-vdW-DF2 single point on a slab in our DFT code, with a search for lower electronic states, 3 runs (90 to 98 atoms): 43 to 650 s each on 16 vCPUs (AMD EPYC, Intel Xeon).", "r²SCAN+rVV10 single point on a slab in our DFT code, with a search for lower electronic states, 2 runs (90 to 98 atoms): 135 to 282 s each on 16 vCPUs (AMD EPYC, Intel Xeon).", "optB88-vdW single point on a slab in our DFT code, with a search for lower electronic states, 2 runs (90 to 98 atoms): 32 to 49 s each on 16 vCPUs (AMD EPYC).", "RPBE single point on a slab in our DFT code, with a search for lower electronic states, 2 runs (90 to 98 atoms): 42 to 78 s each on 16 vCPUs (AMD EPYC, Intel Xeon).", "searches for saddles and their ends with a learned potential, and not DFT (98 atoms): 13 s on one shared H100.", "rev-vdW-DF2 force constants of an adsorbate by finite differences in our DFT code, 2 runs (98 atoms): 465 to 749 s each on 16 vCPUs (Intel Xeon)."]}